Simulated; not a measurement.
{"formula": "Sc7Ni2S2", "space_group": "Imm2", "property": "magnetic ground state among collinear orders", "method": {"name": "r²SCAN", "program": "dft", "known_error": "On metals with no moment on V to Ni or in an f shell in our tests, it told rightly whether a magnet has a net moment or is an antiferromagnet in 4 of 7, gave moments to 7 of 18 that have no magnetic order, and made weak magnets' moments several times too large. Its competing phases and elements may have used any of our builds. Put on one zero, their energies agreed within 0.13 meV per atom in nine of ten, but about one magnetic run in fifty ended in another state."}, "notes": ["The moments are spins alone, and a site's is that within a sphere whose radius is about 0.4 of its atom's shortest bond.", "A label such as Sc1 counts that element's sites, in the structure's order.", "The polarisation is averaged over about 0.1 eV."], "caution": "Some of these results are doubtful; see the notes after them.", "values": {"magnetic_order": "ferromagnetic", "kind_of_order_is_decided_in_this_method": false, "net_moment_μB_per_formula_unit": 0.59, "magnetisation_T": 0.034, "site_moments_μB": {"Sc1": 0.05, "Sc2": 0.07, "Sc3": 0.04}, "spin_polarisation_at_fermi_level_percent": 9, "list_of_orders": [{"order": "parallel spins", "energy_meV_per_magnetic_atom": 0}, {"order": "no moments", "energy_meV_per_magnetic_atom": 1.1}]}, "structure": {"cell": {"a": 3.526, "b": 13.664, "c": 8.539}, "sites": [["Sc", "2a", 0, 0, 0], ["Sc", "4d", 0, 0.1203, 0.4007], ["Sc", "4d", 0, 0.3163, 0.6117], ["Sc", "4d", 0, 0.3662, 0.2486], ["Ni", "4d", 0, 0.2381, 0.9162], ["S", "2a", 0, 0, 0.6489], ["S", "2b", 0, 0.5, 0.7451]], "relaxed_in": "r²SCAN", "starting_structure": "a calculated one, made by putting other elements into a structure from the Materials Project or the Crystallography Open Database and relaxing it with the learned potential PET-OMat"}, "ground_state": {"method": "r²SCAN", "program": "dft", "energy_above_hull_meV_per_atom": 1}, "notes_on_the_results": {"notes": ["By their coarse meshes of k-points, the list's energies can be several meV off.", "The magnetic order is undecided, since the lowest states are too close to rank with confidence. One of them has no moments, and the values are for another. The pairs that S bridges at over 140° are Sc–S–Sc at 5.18 Å (141°) and 5.37 Å (142°). DFT often gives a metal weak moments that the real one lacks, so this one's may not be real.", "This is the lowest state found from seven collinear starts. The list's distances and energies, per magnetic atom, are from rougher runs with fewer k-points, on the structure relaxed from parallel spins. With the full k-points, and relaxed only where that promised a gain, the best other state lies 1.1 meV per magnetic atom higher. The atoms that count as magnetic here are 5/7 of the Sc."]}}